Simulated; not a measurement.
{"formula": "SmNiP", "space_group": "P6_3/mmc", "property": "band gap", "method": {"name": "HSE06, without phonons or spin–orbit coupling", "program": "our DFT code", "known_error": "In our tests HSE06 closed several narrow gaps, of up to 0.3 eV, and an optical one of 0.75 eV. A zero can also be false where the real crystal has a lower symmetry."}, "notes": ["The remaining notes are on the crystal's structure and ground state.", "Sm is calculated as trivalent, with its 4f electrons held in the core, so their moment and levels are left out. Its PAW file is pslibrary's, regenerated with an added f projector that was set by agreement with VASP."], "values": {"band_gap_eV": 0.0}, "structure": {"cell": {"a": 3.916, "c": 15.95}, "sites": [["Sm", "2a", 0, 0, 0], ["Sm", "2b", 0, 0, 0.25], ["Ni", "4f", "1/3", "2/3", 0.1261], ["P", "4f", "1/3", "2/3", 0.6243]], "relaxed_in": "r²SCAN", "starting_structure": "a calculated one from the Materials Project"}, "ground_state": {"method": "r²SCAN", "program": "our DFT code", "energy_above_hull_meV_per_atom": 7, "band_gap_eV": 0.0, "magnetic_order_without_4f_moments": "none"}, "notes_on_the_results": {"notes": ["The remaining notes are on the crystal's structure and ground state.", "The crystal lies 7 meV per atom above another structure of this formula, in space group P6_3/mmc too but with its atoms arranged differently."]}, "run_times": {"this_property": ["Our DFT code, HSE06 single point with band energies (12 atoms, 98 k-points, bands at 3 k-points): 2.3 min on 16 vCPUs (AMD EPYC)."]}}